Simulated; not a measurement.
{"formula": "Sc6MnAl2", "space_group": "P-62m", "property": "magnetic ground state among collinear orders", "method": {"name": "r²SCAN", "program": "dft", "known_error": "On metals of V to Ni other than oxides and halides in our tests, it told rightly whether a magnet has a net moment or is an antiferromagnet in 82 of 96, made strong magnets' net moments 14% too large on average, and gave moments to 13 of 22 that have no magnetic order. Its competing phases and elements may have used any of our builds. Put on one zero, their energies agreed within 0.13 meV per atom in nine of ten, but about one magnetic run in fifty ended in another state."}, "notes": ["The moments are spins alone, and a site's is that within a sphere whose radius is about 0.4 of its atom's shortest bond.", "A label such as Sc1 counts that element's sites, in the structure's order.", "Moments that are too large can reverse the polarisation's sign, as they do in iron.", "In our tests r²SCAN made most magnetic metals' net moments too large, a few by over half. A weak moment can be several times too large, and even a large one may not be real."], "caution": "Some of these results are doubtful; see the notes after them.", "values": {"magnetic_order": "ferromagnetic", "kind_of_order_is_decided_in_this_method": true, "net_moment_μB_per_formula_unit": 1.07, "magnetisation_T": 0.064, "site_moments_μB": {"Sc1": -0.24, "Sc2": -0.24, "Mn": 3.68, "Al": 0.05}, "spin_polarisation_at_fermi_level_percent": -15, "list_of_orders": [{"order": "parallel spins", "energy_meV_per_magnetic_atom": 0}, {"order": "spins opposed in none of the Mn–Mn pairs at 3.42 Å and 2/3 at 8.12 Å", "energy_meV_per_magnetic_atom": 7.9}, {"order": "spins opposed in half of the Mn–Mn pairs at 3.42 Å and none at 8.12 Å", "energy_meV_per_magnetic_atom": 121}, {"order": "spins opposed in half of the Mn–Mn pairs at 3.42 Å and 2/3 at 8.12 Å", "energy_meV_per_magnetic_atom": 122}, {"order": "spins opposed in all of the Mn–Mn pairs at 3.42 Å and 2/3 at 8.12 Å", "energy_meV_per_magnetic_atom": 163}]}, "structure": {"cell": {"a": 8.118, "c": 3.419}, "sites": [["Sc", "3f", 0.385, 0, 0], ["Sc", "3g", 0.7307, 0, 0.5], ["Mn", "1a", 0, 0, 0], ["Al", "2d", "1/3", "2/3", 0.5]], "relaxed_in": "r²SCAN", "starting_structure": "a calculated one from the Alexandria database"}, "ground_state": {"method": "r²SCAN", "program": "dft", "energy_above_hull_meV_per_atom": 57}, "notes_on_the_results": {"notes": ["By their coarse meshes of k-points, the list's energies can be several meV off.", "The polarisation is averaged over about 0.1 eV, and is negative since it favours the minority spin.", "This is the lowest state found from six collinear starts. The list's distances and energies, per Mn, are from rougher runs with fewer k-points, on the structure relaxed from parallel spins. With the two compared states relaxed and with the full k-points, the best other state lies 12.9 meV per Mn higher. The list leaves out further states, from +180 up."]}}